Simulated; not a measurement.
{"formula": "Nb2SnC", "space_group": "P6_3/mmc", "property": "relaxed structure and ground state", "method": {"name": "vdW-DF2", "program": "VASP 6.6.1", "in_general": "The crystal is relaxed with density functional theory in VASP, a plane-wave PAW code, using vdW-DF2, a nonlocal van der Waals functional, with spin. DFT starts from a learned potential's guess (PET-MAD or PET-OMat) where that lies near the starting structure, and from the starting structure too where the guess goes far. A few collinear magnetic orders are tried wherever a moment survives, and the relaxation keeps the starting symmetry unless such an order lowers it. All this is at 0 K, for perfectly ordered crystals, without zero-point energy, spin–orbit coupling or a Hubbard U. VASP gives the energies, forces and stresses, and our own optimiser moves the atoms and the cell, with the stress corrected for the finite cutoff."}, "structure": {"cell": {"a": 3.368, "c": 14.021}, "sites": [["Nb", "4f", "1/3", "2/3", 0.5809], ["Sn", "2c", "1/3", "2/3", 0.25], ["C", "2a", 0, 0, 0]], "relaxed_in": "vdW-DF2", "starting_structure": "a calculated one from the Materials Project", "before_relaxation": {"space_group": "P6_3/mmc", "cell": {"a": 3.283, "c": 13.769}, "sites": [["Nb", "4f", "1/3", "2/3", 0.5833], ["Sn", "2c", "1/3", "2/3", 0.25], ["C", "2a", 0, 0, 0]]}}, "values": {"volume_Å3_per_atom": 17.22, "density_g_per_cm3": 7.63, "formation_energy_eV_per_atom": -0.233, "band_gap_eV": 0.0, "magnetic_order": "none"}, "notes_on_the_results": {"notes": ["Relaxed Nb₂SnC: space group P6_3/mmc, 8 atoms in the primitive cell, 17.22 Å³ per atom, 7.63 g/cm³", "Neighbours: Nb has 3 C at 2.25 Å, 9 Nb (3 at 2.99 and 6 at 3.37 Å) and 3 Sn at 3.07 Å. Sn has 6 Nb at 3.07 Å and 6 Sn at 3.37 Å [anticuboctahedron]. C has 6 Nb at 2.25 Å [CNb₆ octahedron, angles 83 to 97°].", "Formation energy: −0.233 eV per atom, from bcc Nb (space group Im-3m), grey Sn (space group Fd-3m) and graphite (space group P6_3/mmc).", "Magnetism: no moments. No lower state came from starting with parallel spins.", "Band gap (vdW-DF2): none, so it is a metal. The density of states at the Fermi level, averaged over about 0.1 eV, is 0.48 per eV per atom."]}, "run_times": {"this_calculation": ["VASP, vdW-DF2 single point, 4 runs (8 atoms): from 48 s (72 k-points, spin-polarised, light settings) to 89 s (432 k-points) on 16 vCPUs (AMD EPYC), summing to 4.5 min.", "The learned potential PET-OMat, finite-difference Hessian to precondition DFT's relaxation, 2 runs (8 atoms): 8 to 11 s each on 4 vCPUs (AMD EPYC).", "VASP, vdW-DF2 relaxation, 2 runs (8 atoms): 2.7 min (243 k-points, 4 steps) and 3.9 min (432 k-points, 3 steps) on 16 vCPUs (AMD EPYC).", "VASP, vdW-DF2 single point with band energies (8 atoms, 432 k-points, bands at 96 k-points): 2.3 min on 16 vCPUs (AMD EPYC).", "Together these used 3.6 vCPU-hours."]}}